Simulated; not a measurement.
{"fragment": "CHC", "formula": "C2H", "face": "Co(0001)", "about": "Part of a network of reactions for the thermal atomic layer deposition of Co on itself. The slab was cut from the crystal at rev-vdW-DF2's lattice (a = 2.478, c = 4.003 Å), and is 6.0 Å thick, with its lowest 50% of atoms held. It's a magnet in rev-vdW-DF2, with up to 1.7 μB on an atom, and the learned potentials that proposed its structures take no spin. In rev-vdW-DF2's tests of this slab with Cl, CO and an adatom, a finer k-mesh than the energies' moved an energy of adsorption by up to 0.02 eV (1.2%), a wider cell (where the site was the same) by 0.01 eV (0.7%), and more held layers by 0.02 eV (0.9%), where the percentages are of those energies' mean size. r²SCAN+rVV10 makes the clean slab a stronger magnet than rev-vdW-DF2 does (1.80 μB an atom against 1.67), and can stand apart on it: counted from CH₄ and H₂, it puts a C atom 0.67 eV higher, against at most 0.13 on the pure metals without spin.", "method": "Plane-wave PAW DFT. rev-vdW-DF2 made the structures and vibrations, from starts that learned potentials proposed, and r²SCAN+rVV10, optB88-vdW and RPBE are single points on those structures. optB88-vdW is close kin to rev-vdW-DF2, so their agreement shows little, and RPBE has no dispersion, so it binds large fragments too weakly. A star marks what is adsorbed. Each fragment is alone in its cell on a clean face, where a film that grows is crowded and rough. Energies are electronic, with no zero-point energy unless they say so. The slab is Co64, with its lowest 32 atoms held, in a cell of 0.85 nm² by 22.5 Å, with a dipole correction. Its k-mesh is 2×2 shifted for structures and 3×3 shifted for energies, which are extrapolated from a Gaussian smearing of 0.2 eV. Each energy had a search for lower electronic states. rev-vdW-DF2's also tested for a magnet, and the other methods have spin only where it found one. Free molecules and solids were relaxed in rev-vdW-DF2 too, in cells and meshes of their own, and each method has one cutoff for them and the slab. Atoms count as bonded within 1.22 times the sum of their covalent radii plus 0.1 Å, and hollows of different stacking aren't told apart. Wavenumbers are with the slab held still, so by the reduced mass the stretch of a bond to one of its atoms is too low, by up to about half where that atom is much the lighter.", "search": "The learned potential PET-MAD relaxed 40 starts, which were made by docking it at random sites. It then tried 16 changes to the lowest. Another learned potential relaxed 96 more starts. DFT relaxed 2 of the proposed structures.", "known_errors": ["Against 9 binding energies of H, O and small molecules on Ru, Rh and Ir, derived from measurements, the mean absolute error was 0.33 eV (29% of the mean size) in rev-vdW-DF2, 0.49 (43%) in r²SCAN+rVV10, 0.33 (29%) in optB88-vdW and 0.29 (25%) in RPBE. In rev-vdW-DF2, all of them were too strong. RPBE's error is mostly that of NH₃ and two alkanes, which it binds too weakly or not at all. In rev-vdW-DF2, 7 differences between them of over 0.2 eV (0.61 on average) were 25% off, and 100% had the right sign. So rev-vdW-DF2 missed our pass mark (0.2 eV and 25%, with differences under 50% off and 85% right in sign). Trends between faces are barely tested. No measured case had a halogen, a precursor or a large ligand, or was on Mo or a compound.", "A random 75 early fragments were searched again, about three times as hard and from another seed. In rev-vdW-DF2 that found a state over 0.1 eV lower (3% of a mean formation energy) in 6 of them, by at most 0.8 eV. The larger ones among them had had about 50 to 65 starts on PET-MAD, where later ones have 112."], "formation_energy_eV": {"reaction": "2 CH4(g) → CHC* + 3.5 H2(g)", "rev-vdW-DF2": 2.36, "r²SCAN+rVV10": 2.75, "optB88-vdW": 2.45, "RPBE": 3.2, "range": "0.84 eV, 31% of their mean size (0.39 eV without RPBE)", "signs": "agree"}, "in_rev-vdW-DF2": {"bonded": "C to 3 Co (×2)", "bonds_to_the_slab_Å": {"C1–Co(s)": [1.83, 1.94, 1.94], "C2–Co(s)": [2.07, 2.08, 2.08]}, "own_bonds_Å": {"C1–C2": 1.37, "C2–H3": 1.1}, "bader_charge_e": -0.83, "bader_charges_e": {"C1": -0.53, "C2": -0.4, "H3": 0.1}, "work_function_eV": {"clean": 5.21, "with_it": 4.99}, "d_band_centre_of_the_bonded_atoms_when_clean_eV": -1.39, "moment_of_the_cell_μB": {"clean": 106.89, "with_it": 105.12}, "largest_move_of_a_slab_atom_Å": 0.11, "wavenumbers_cm-1": "259 296 381 424 476 707 874 1310 3034", "poses_and_their_eV_above_it_on_the_structures_mesh": [["C to 3 Co (×2)", 0.0], ["C to 3 Co (×2)", 0.05]], "structure_Å": "C1 0.00 0.00 1.20; C2 -1.16 0.67 1.50; H3 -1.57 0.91 2.49; Co(s) -1.33 -0.78 0.02; Co(s) 1.26 -0.73 0.09; Co(s) 0.01 1.54 0.02; Co(s) -2.46 1.42 0.09"}, "run_times": ["a search for a fragment's poses with the learned potential PET-MAD (67 atoms): 78 s on 16 vCPUs (AMD EPYC).", "relaxations with a learned potential, and not DFT (67 atoms): 7 s on one shared H100.", "rev-vdW-DF2 relaxation of a slab, 3 runs (64 to 67 atoms): 82 to 147 s each on 16 vCPUs (AMD EPYC, Intel Xeon).", "rev-vdW-DF2 single point on a slab, with a search for lower electronic states, 3 runs (64 to 67 atoms): 138 to 299 s each on 16 vCPUs (Intel Xeon).", "r²SCAN+rVV10 single point on a slab, with a search for lower electronic states, 2 runs (64 to 67 atoms): 241 to 421 s each on 16 vCPUs (AMD EPYC, Intel Xeon).", "optB88-vdW single point on a slab, with a search for lower electronic states, 2 runs (64 to 67 atoms): 170 to 277 s each on 16 vCPUs (AMD EPYC, Intel Xeon).", "RPBE single point on a slab, with a search for lower electronic states, 2 runs (64 to 67 atoms): 124 to 129 s each on 16 vCPUs (AMD EPYC).", "rev-vdW-DF2 force constants of an adsorbate by finite differences in the DFT code (67 atoms): 486 s on 16 vCPUs (Intel Xeon)."]}